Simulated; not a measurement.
{"formula": "YFeO3", "space_group": "P6_3/mmc", "property": "refractive index and optical absorption", "method": {"name": "r²SCAN+U by independent particles, moved to HSE06's gap, without excitons, local fields, phonons or spin–orbit coupling", "program": "dft", "known_error": "We have no test on magnets, and in our tests on 54 other crystals with direct gaps over 1.2 eV, it missed the refractive index measured below the gap by 3% on average."}, "notes": ["In a magnet one shift for all transitions is crude, and those within an ion's own shell, which colour many such crystals, are missing. Its magnetic order, with its orbitals, has less symmetry than the given structure, and so adds to any difference between polarisations. Domains, or warmth, would average that part out.", "The onsets share the error of HSE06's gap. In our tests on 44 magnetic insulators of 3d metals, HSE06 missed the measured gap, mostly an edge of absorption, by 0.7 eV on average, and was usually too wide.", "The remaining notes are on the crystal's structure and ground state.", "In our tests on oxides, the gap in r²SCAN with a U missed measured ones by 0.5 eV on average, and was about as often too wide as too narrow.", "r²SCAN+U can choose the wrong magnetic order, or give one to a crystal that really has none."], "caution": "Some of these results are doubtful; see the notes after them.", "values": {"refractive_index_at_long_wavelengths": 2.06, "electronic_permittivity": 4.24, "refractive_index_at_589_nm": 2.14, "refractive_index_at_589_nm_by_polarisation": {"across c": 2.15, "along c": 2.12}, "birefringence_at_long_wavelengths": 0.065, "birefringence_at_589_nm": 0.089, "abbe_number": 16, "onset_of_direct_absorption_at_1_per_μm_eV": 3.1, "onset_above_band_gap_eV": 0.0, "onset_of_direct_absorption_at_10_per_μm_eV": 3.16, "direct_absorption_at_589_nm_per_μm": 0, "efficiency_of_an_ideal_solar_cell_0.5_μm_thick_by_direct_absorption_percent": 3.5}, "measured": ["Measured on YFeO3 (Pnma): size of the birefringence 0.034 (single crystal, n_a - n_b, light along c, wavelengths 1100-1800 nm; later compensator data somewhat smaller, polarization rotation spectrum)."], "structure": {"cell": {"a": 3.526, "c": 11.719}, "sites": [["Y", "2a", 0, 0, 0], ["Fe", "2c", "1/3", "2/3", 0.25], ["O", "2b", 0, 0, 0.25], ["O", "4f", "1/3", "2/3", 0.0856]], "relaxed_in": "r²SCAN+U (U = 2.5 eV on Fe)", "starting_structure": "a calculated one from the Materials Cloud three-dimensional crystals database, as copied in the data set Massive Atomic Diversity"}, "ground_state": {"method": "r²SCAN+U", "program": "dft", "energy_above_hull_meV_per_atom": 43, "magnetic_order": "antiferromagnetic"}, "notes_on_the_results": {"notes": ["Every transition is moved up by 1.05 eV, which makes the least direct gap 3.10 eV, as in HSE06. That is also its band gap.", "The transition across r²SCAN+U's least direct gap is weak: its Kane energy 2|p|²/m is 0.10 eV, as a mean over polarisations (0.16 across c and 0.00 along c). That is summed over the 2 transitions within about 0.03 eV of the lowest. No transition at that point up to 3.0 eV higher has a mean Kane energy of 1 eV. But absorption is strong just above that gap, so the transition across the least direct gap doesn't describe the edge.", "Some polarisation reaches 1 per μm at 3.10 eV, and at 3.74 eV all of them do, a spread of 0.64 eV. By axis, it is first reached at 3.10 eV across c and 3.74 eV along c.", "Up to 10 eV, the mean ε₂, smoothed, has peaks of 1.0 at 3.3 eV, 3.6 at 5.0 eV, 3.3 at 6.4 eV and 4.8 at 7.9 eV.", "Sunlight (AM1.5G) offers 1.4 mA/cm² above the band gap of 3.09 eV, of which a film 500 nm thick on a mirror, with no reflection at its front, absorbs 1.4. With only the radiative loss of a perfect absorber with that gap, a film's efficiency would be 3.5%.", "The order of its spins splits polarisations that the given structure makes alike, so the spread of the onsets is unsure, and the birefringence may owe something to that order.", "The remaining notes are on the crystal's structure and ground state.", "The crystal lies 43 meV per atom above another structure of this formula, a measured one (COD 2101386) in space group Pnma.", "A non-collinear magnetic order, of which none was calculated, is likely to be lower.", "In its magnetic order, a distortion shifts atoms by up to 0.03 Å, which is averaged out in the structure that is given."]}, "run_times": {"this_property": ["HSE06 single point with band energies (20 atoms, 30 k-points, bands at 6 k-points, spin-polarised): 52 s on 16 vCPUs (AMD EPYC).", "r²SCAN+U single point with independent-particle optics, 2 runs (20 atoms, 162 k-points, spin-polarised): 34 s (1 k-point for the optics, 68 empty bands) and 8.8 min (97 empty bands) on 16 vCPUs (AMD EPYC).", "Together these used 2.7 vCPU-hours."]}}